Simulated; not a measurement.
{"formula": "BaMnO3", "space_group": "P6_3/mmc", "property": "the optical frequencies, with the atoms that move in each", "method": {"name": "lattice dynamics at Γ, starting from the crystal as relaxed in MS2", "program": "VASP 6.6.1", "run_in": "MS2", "as_run": ["VASP calculated the vibrations at Γ from displacements in MS2, for the relaxed crystal, in its magnetic order and averaged over that order's domains."], "in_general": "The harmonic frequencies at the zone centre of the primitive cell are calculated in the ground state's own method and magnetic order, for a metal or an insulator. They leave out the longitudinal shift, anharmonicity and the rest of the zone, so they can't show that a crystal is stable. Against 15 or more crystals' measurements, r²SCAN's and HSE06's highest frequency was typically 2 or 3% off, more if soft. Our DFT code gives the force constants, or VASP the forces on displaced atoms, from which our own scripts take them. The scripts impose the crystal's symmetry and the acoustic sum rule, and find the modes."}, "notes": ["VASP calculated the vibrations at Γ from displacements in MS2, for the relaxed crystal, in its magnetic order and averaged over that order's domains."], "structure": {"cell": {"a": 5.697, "c": 4.794}, "sites": [["Ba", "2c", "1/3", "2/3", 0.25], ["Mn", "2a", 0, 0, 0], ["O", "6h", 0.851, 0.702, 0.25]], "relaxed_in": "MS2", "starting_structure": "a calculated one from the Materials Project"}, "values": {"lowest_optical_vibration_at_Γ_in_cm⁻¹": 27, "highest_vibration_at_Γ_without_the_longitudinal_shift_in_cm⁻¹": 677}, "notes_on_the_results": {"notes": ["Optical vibrations at Γ in cm⁻¹, each with the element that has the largest share of its kinetic energy: 27 (43% Ba), 69 (100% Ba), 113 (×2, 100% Ba), 133 (100% O), 134 (×2, 43% Ba), 245 (×2, 97% Mn), 261 (100% O), 341 (×2, 100% O), 376 (52% O), 394 (×2, 90% O), 404 (×2, 97% O), 419 (×2, 100% O), 423 (67% Mn), 541 (×2, 100% O), 563 (100% O), 614 (×2, 61% O), 653 (67% O), 677 (100% O). In a polar crystal these are the transverse frequencies.", "Each element's frequency in cm⁻¹, if one of its atoms moved in every primitive cell, all in step, with the other atoms held, as a root mean square over sites and directions: Ba 88, Mn 363 and O 442. The root mean square of all the frequencies at Γ, with the three acoustic ones as zero, is 381 cm⁻¹."]}, "run_times": {"this_calculation": ["VASP, MS2 forces in one displaced cell for Γ phonons, 8 runs (10 atoms, 150 k-points, spin-polarised): 4.1 to 12 min each on 16 vCPUs, summing to 48 min."]}}